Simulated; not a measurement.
{"formula": "CuCrF5", "space_group": "C2/m", "property": "Bader charges", "method": {"name": "r²SCAN+U (U = 3 eV on Cu and 1 eV on Cr), with Bader's analysis of the density", "program": "our DFT code", "known_error": "In our tests on over 100 crystals, our DFT code's and VASP's mean charges of an element differed by 0.01 e in the median, and by about 0.3 e at most, in perchlorates, where our DFT code's match a calculation with all the electrons."}, "notes": ["A Bader charge is not an oxidation state: in a salt it's usually smaller, and in an alloy it also counts how the atoms share the space.", "Our own script averages the atoms' charges, and gives any maximum of the density on a bond between two like atoms of a non-metal or metalloid to those atoms.", "The remaining notes are on the crystal's structure and ground state.", "In our tests on five chlorides and bromides, the gap in r²SCAN with a U was up to 1.5 eV too narrow. We have tested no fluoride, whose gap may be several eV too narrow.", "r²SCAN+U can choose the wrong magnetic order, or give one to a crystal that really has none.", "With a U, an order of the d orbitals can distort a crystal far more than it really does."], "values": {"mean_charges_e": {"Cu": 1.47, "Cr": 2.11, "F": -0.72}, "mean_basin_volumes_Å3": {"Cu": 10.3, "Cr": 7.4, "F": 14.4}}, "structure": {"cell": {"a": 6.939, "b": 7.532, "c": 3.785, "beta": 114.61}, "sites": [["Cu", "2a", 0, 0, 0], ["Cr", "2b", 0, 0.5, 0], ["F", "2d", 0, 0.5, 0.5], ["F", "4g", 0, 0.248, 0], ["F", "4i", 0.1973, 0, 0.7626]], "relaxed_in": "r²SCAN+U (U = 3 eV on Cu and 1 eV on Cr)", "starting_structure": "a calculated one from the Alexandria database"}, "ground_state": {"method": "r²SCAN+U", "program": "our DFT code", "energy_above_hull_meV_per_atom": 39, "magnetic_order": "antiferromagnetic"}, "notes_on_the_results": {"notes": ["The remaining notes are on the crystal's structure and ground state.", "The crystal's relaxation began in space group Immm with 7 atoms in the primitive cell, and didn't keep that symmetry."]}, "run_times": {"this_property": ["Our DFT code, r²SCAN+U single point with Bader charges (14 atoms, 243 k-points, spin-polarised): 27 s on 16 vCPUs (Intel Xeon)."]}}